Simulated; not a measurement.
{"formula": "Rb2Na2IrO4", "space_group": "P2_1/c", "property": "effective masses", "method": {"name": "r²SCAN without spin–orbit coupling or phonons, as the bare bands' conductivity masses, averaged over each edge's carriers at 300 K", "program": "The DFT code and BoltzTraP2 26.3.1"}, "notes": ["A carrier's mass is the harmonic mean over directions.", "The distance to the next band is the least at one k-point, among the states within 0.1 eV of the edge.", "Spin–orbit coupling on its heavy atoms can change the masses markedly.", "The moments are held in their order, which a real crystal may have lost at 300 K. Another order, even of nearly the same energy, can halve or double a heavy mass.", "Values are capped at 50 mₑ. A heavier mass is only rough, and the interpolation's noise can make it far too light.", "The remaining notes are on the crystal's structure and ground state.", "With spin–orbit coupling a gap in r²SCAN is usually too narrow, so it needn't be nearer the real one than the gap without.", "The magnetic orders were compared without spin–orbit coupling, which is strong on Ir, and can change which is lowest.", "r²SCAN can choose the wrong magnetic order, or give one to a crystal that really has none."], "caution": "Some of these results are doubtful; see the notes after them.", "values": {"electron_mass_mₑ": "over 50", "electron_masses_by_direction_mₑ": {"at 3° from c": 25, "along b": "over 50", "at 3° from the normal to the bc plane": "over 50"}, "electron_density_of_states_mass_mₑ": 20, "effective_density_of_conduction_states_at_300_K_per_cm3": 2.2e+21, "distance_to_the_next_conduction_band_of_its_spin_eV": 0.0, "hole_mass_mₑ": "over 50", "hole_masses_by_direction_mₑ": {"along b": "over 50", "at 8° from the normal to the bc plane": "over 50", "at 8° from c": "over 50"}, "hole_density_of_states_mass_mₑ": 19, "effective_density_of_valence_states_at_300_K_per_cm3": 2e+21, "distance_to_the_next_valence_band_of_its_spin_eV": 0.0}, "structure": {"cell": {"a": 6.276, "b": 10.962, "c": 9.789, "beta": 115.68}, "sites": [["Rb", "4e", 0.1472, 0.1325, 0.2723], ["Rb", "4e", 0.1763, 0.6328, 0.0057], ["Na", "4e", 0.0642, 0.1095, 0.9113], ["Na", "4e", 0.4417, 0.6115, 0.4096], ["Ir", "4e", 0.4913, 0.1332, 0.7375], ["O", "4e", 0.2317, 0.0479, 0.746], ["O", "4e", 0.2465, 0.7214, 0.7631], ["O", "4e", 0.2832, 0.2284, 0.5689], ["O", "4e", 0.2915, 0.5445, 0.5869]], "relaxed_in": "r²SCAN", "starting_structure": "a calculated one from the Materials Project"}, "ground_state": {"method": "r²SCAN", "program": "dft", "energy_above_hull_meV_per_atom": 0, "magnetic_order": "antiferromagnetic"}, "notes_on_the_results": {"notes": ["Electrons: 25.1 mₑ at 3° from c, 150 along b and 310 at 3° from the normal to the bc plane, with a harmonic mean of 60. Their density-of-states mass, with all bands and valleys, is 19.7 mₑ. At the edge's own wavevector, the next band of its spin lies 0.02 eV higher. Among the states within 0.1 eV of the edge, that vertical distance falls to zero.", "Holes: 59 mₑ along b, 84 at 8° from the normal to the bc plane and 130 at 8° from c, with a harmonic mean of 82. Their density-of-states mass, with all bands and valleys, is 18.8 mₑ. At the edge's own wavevector, the next band of its spin lies 0.03 eV lower. Among the states within 0.1 eV of the edge, that vertical distance falls to zero.", "The gap of these bands, 1.19 eV, is well under HSE06's, 2.53, so their edges may be other states than the real ones, or have other shapes.", "The magnetic cell is twice as large as the crystal's primitive cell. That folds the bands, so the next band can be the same one, brought from another wavevector.", "The interpolation failed our checks on a uniform k-mesh of 48 points, so these masses are from one of 144, with any finer points near the band edges.", "The remaining notes are on the crystal's structure and ground state.", "The ground state's band edges weren't searched for again with spin–orbit coupling, so its gap with that may be too wide.", "Without a U, the gap in r²SCAN of a compound with moments on an open d shell can be several times too narrow."], "on_the_method": {"known_error": "We have no test on magnets or on bands as narrow as its electrons' and holes', whose masses depend strongly on the functional, and whose real carriers often hop as small polarons."}}, "run_times": {"this_property": ["r²SCAN single point with band energies, 14 runs (72 atoms, 36 k-points, spin-polarised): from 33 s (bands at 1 k-point) to 8.2 min (bands at 160 k-points) on 16 vCPUs (AMD EPYC), summing to 65 min.", "BoltzTraP2, band interpolation and Boltzmann transport, 2 runs (72 atoms, 40 bands): 4 s (44 irreducible k-points) and 4 s (131 irreducible k-points) on 4 vCPUs (AMD EPYC).", "Together these used 17 vCPU-hours."]}}